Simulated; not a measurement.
{"formula": "Sr2CaBi2", "space_group": "P-3m1", "property": "surface energy and band edges", "of": {"face": "(1 0 -1 0)", "termination": "half a plane of Ca, with SrBi at 1.60 Å beneath it as cut"}, "method": {"name": "r²SCAN+rVV10 on a slab, with HSE06 for the band edges that are marked so", "program": "dft", "known_error": "In our tests on ten faces, ionisation energies were on average 0.4 eV off in HSE06 and 0.8 in r²SCAN, and up to 1.1 and 1.7 too low (MgO), and seven faces' affinities 0.3 and 0.4 eV off on average, and up to 0.9 and 1.2; the surface energy is untested."}, "notes": ["The band edges are the crystal's own, and leave out the face's states in the gap.", "The cut leaves half of one plane on each side, and a face that ends in a whole plane can have very different values.", "The cut breaks 7.6 Ca–Bi (3.52 Å) and 5.0 Sr–Bi (3.30 Å) bonds per nm², besides 7.6 Sr–Ca (3.90 Å) and 2.5 Sr–Sr (4.19 Å) contacts, for the two new faces together.", "The slab is bare and stoichiometric. A learned potential (PET-OMat) chose its cut and starting positions, from which r²SCAN+rVV10 relaxed it, with its middle held. A reconstruction may have been missed.", "The remaining notes are on the crystal's structure and ground state.", "The ground state's two gaps alone don't show whether spin–orbit coupling has inverted the bands.", "Without spin–orbit coupling, the gap in r²SCAN+rVV10 of a compound of Pb, Bi or Po can be far wider than the real one, as it is in PbTe and Bi₂Te₃.", "With spin–orbit coupling a gap in r²SCAN+rVV10 is usually too narrow, unless the bands are inverted, so it needn't be nearer the real one than the gap without."], "caution": "Some of these results are doubtful; see the notes after them.", "structure": {"cell": {"a": 5.554, "c": 7.14}, "sites": [["Sr", "2d", "1/3", "2/3", 0.3107], ["Ca", "1a", 0, 0, 0], ["Bi", "2d", "1/3", "2/3", 0.7955]], "relaxed_in": "r²SCAN+rVV10", "starting_structure": "a guess, made by putting other elements into another crystal's structure, and relaxing or resizing it with learned potentials", "slab": {"atoms": 50, "thickness_A": 24.1, "surface_cell": {"a": 7.14, "b": 11.11, "gamma": 90.0}}}, "values": {"surface_energy_J_per_m2": 0.63, "ionisation_energy_eV": 2.74, "electron_affinity_eV": 2.22, "ionisation_energy_hse06_eV": 2.77, "electron_affinity_hse06_eV": 2.25, "gap_at_face_eV": 0.31, "empty_surface_states_below_conduction_bottom_eV": 0.21, "tensile_surface_stress_averaged_over_directions_N_per_m": 0.4, "outer_atoms_move_out_from_slab_middle_A": {"Ca": -0.53}}, "ground_state": {"method": "r²SCAN+rVV10", "program": "dft", "energy_above_hull_meV_per_atom": 64, "magnetic_order": "none"}, "notes_on_the_results": {"notes": ["The values leave out spin–orbit coupling, which takes the crystal's gap from 0.53 to 0.36 eV, and can move both band edges. If it inverts the bands, the real face may have states that cross the gap."]}, "run_times": {"this_property": ["The learned potential PET-OMat, first guess at the structure, which DFT may not use (5 atoms): 8 s on 4 vCPUs (AMD EPYC).", "The learned potential PET-OMat, screening and relaxations of candidate slabs, 3 runs (at most 128 atoms): from 22 s (1 face) to 1.8 min (13 faces) on 16 vCPUs, summing to 2.6 min.", "r²SCAN+rVV10 relaxation in a fixed cell (10 atoms, 16 k-points, cell with vacuum, 4 steps): 12 s on 4 vCPUs (AMD EPYC).", "r²SCAN+rVV10 relaxation in a fixed cell, 5 runs (cell with vacuum): from 6 s (15 atoms, 16 k-points, 2 steps) to 49 s (50 atoms, 8 k-points, 4 steps) on 16 vCPUs (AMD EPYC), summing to 2.2 min.", "r²SCAN+rVV10 single point, 7 runs: from 5 s (5 atoms, 180 k-points) to 21 s (20 atoms, 9 k-points, cell with vacuum) on 4 vCPUs (AMD EPYC), summing to 82 s.", "r²SCAN+rVV10 single point, 5 runs (cell with vacuum): from 8 s (30 atoms, 6 k-points) to 67 s (50 atoms, 12 k-points) on 16 vCPUs, summing to 2.5 min.", "r²SCAN+rVV10 single point with band energies, 3 runs (cell with vacuum): from 9 s (15 atoms, 36 k-points, bands at 12 k-points) to 2.6 min (50 atoms, 12 k-points, bands at 17 k-points) on 16 vCPUs, summing to 4.3 min.", "r²SCAN+rVV10 single point with band energies, 2 runs (5 atoms, bands at 1 k-point): 5 s (100 k-points) and 5 s (108 k-points) on 4 vCPUs (AMD EPYC).", "HSE06 single point with band energies (5 atoms, 100 k-points, bands at 2 k-points): 13 s on 16 vCPUs (AMD EPYC).", "HSE06 single point, 3 runs (cell with vacuum): from 18 s (10 atoms, 9 k-points) to 84 s (30 atoms, 6 k-points) on 16 vCPUs, summing to 3.0 min.", "Together these used 4.1 vCPU-hours.", "These runs were for 3 cuts of its faces together."]}}